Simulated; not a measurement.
{"formula": "HgZn3Te4", "space_group": "Pmn2_1", "property": "point defect", "of": {"defect": "Hg vacancy"}, "method": {"name": "HSE06 supercell at one k-point, with the atoms held where r²SCAN+rVV10 left them after a search in PBEsol, and corrected for its size", "program": "VASP 6.6.1, with our DFT code for the band gap and the permittivities, and pydefect 0.10.1 for the correction", "known_error": "This sort of defect wasn't checked systematically, but donors' levels deeper than 0.1 eV were 0.3 eV from measured ones on average, and anion vacancies' 0.5 eV."}, "notes": ["Charges from +4 to −2 were calculated, in a supercell of 48 atoms whose images lie 10.4 Å apart. There, at one mean-value k-point, away from Γ, VASP relaxed 28 defect structures with PBEsol, and then, with r²SCAN+rVV10, the best at each charge that the defect held. A relaxation stops, often at its first step in the second functional, once it is predicted to gain under 4 meV more in the first or 8 meV in the second, and that gain is counted. One that runs out of steps may have up to 50 meV left. The size correction (after Kumagai and Oba) uses a static permittivity of 11.6 to 12.3 by axis.", "At a charge of 0 or above, the vacancy's holes can bond the anions around it in many ways. So further starting structures brought those anions together, or moved one towards the empty site. The most promising new structures, if any, were also relaxed in r²SCAN+rVV10, and count where it finds them clearly lower. A still lower one isn't ruled out.", "The remaining notes are on the crystal's structure and ground state.", "Without spin–orbit coupling, a narrow gap in r²SCAN+rVV10 of a compound of Sb, Te, Hg or Tl can be too wide as well as too narrow.", "With spin–orbit coupling a gap in r²SCAN+rVV10 is usually too narrow, so it needn't be nearer the real one than the gap without."], "caution": "Some of these results are doubtful; see the notes after them.", "values": {"host_band_gap_eV": 1.64, "stable_charges": [0, -1, -2], "further_charges_may_be_stable": true, "transition_levels": [{"charges": "0/-1", "above_valence_band_eV": null, "below_conduction_band_eV": null}, {"charges": "-1/-2", "above_valence_band_eV": null, "below_conduction_band_eV": null}]}, "structure": {"cell": {"a": 8.719, "b": 7.549, "c": 7.193}, "sites": [["Hg", "2a", 0, 0.1658, 0], ["Zn", "2a", 0, 0.8273, 0.4953], ["Zn", "4b", 0.2496, 0.335, 0.4935], ["Te", "2a", 0, 0.1617, 0.3906], ["Te", "2a", 0, 0.8155, 0.8617], ["Te", "4b", 0.2388, 0.6594, 0.3604]], "relaxed_in": "r²SCAN+rVV10", "starting_structure": "a calculated one from the Alexandria database"}, "ground_state": {"method": "r²SCAN+rVV10", "program": "our DFT code", "energy_above_hull_meV_per_atom": 9, "magnetic_order": "none"}, "notes_on_the_results": {"notes": ["VASP then ran HSE06 on four of the defect's structures and on the perfect cell, with the atoms held. Those are the states that were stable in r²SCAN or might become so, and the hybrid hasn't tested any other charge. The valence-band top is the perfect cell's highest level, moved by r²SCAN's step from its k-point to the true top, and the gap of 1.6 eV is HSE06's by our DFT code. These values leave out spin–orbit coupling, which narrows the ground state's gap by 0.25 eV.", "A carrier is widely spread in the hybrid. In so small a cell its exchange with itself and the size correction then make its level too deep, so that isn't settled. In our tests such acceptors came out 0.15 to 0.35 eV deeper than measured.", "As the Fermi level rises through the gap, the defect's charge goes from 0 to −1, then −2. (0/−1) isn't settled, and came out 0.21 eV above the valence-band top and 1.44 eV below the conduction-band bottom. (−1/−2) isn't settled, and came out 0.35 eV above the valence-band top and 1.29 eV below the conduction-band bottom. No positive state was found to be stable in the gap (though the crossing (+2/0) lies only 0.11 eV inside the valence band).", "Counting from the valence-band top, the study from r²SCAN+rVV10's energies, in the same gap, has (0/−1) at 0.12 eV; (−1/−2) at 0.21 eV.", "At a charge of −2, its 4 nearest Te (at first 2.82 Å away) move about 0.25 Å inwards. At a charge of −1, with one unpaired electron and 35% of the atoms' spin on two Te, its 4 nearest Te (at first 2.82 Å away) move about 0.25 Å inwards. At a charge of 0, its 4 nearest Te (at first 2.82 Å away) move by 0.2 to 0.7 Å inwards, and two Te have formed a bond of 2.88 Å.", "At a charge of −1 a carrier has a wide orbital, which in so small a cell gains up to 0.09 eV too much by exchange with itself, so it may be bound that much less.", "The study in r²SCAN has these doubts, which the hybrid hasn't tested. With the Fermi level at the valence-band top, Zn on Hg's site and a distant vacancy of Zn together cost 0.6 eV less, so there this vacancy may turn into such a pair."]}, "run_times": {"this_property": ["Our DFT code, r²SCAN single point, 2 runs (16 atoms): 12 s (24 k-points) and 52 s (96 k-points) on 4 vCPUs.", "Our DFT code, r²SCAN single point with band energies (16 atoms, 24 k-points, bands at 54 k-points): 18 s on 16 vCPUs (AMD EPYC).", "Our DFT code, r²SCAN single point with band energies, 2 runs (16 atoms): 21 s (54 k-points, bands at 4 k-points) and 34 s (24 k-points, bands at 9 k-points) on 4 vCPUs.", "Our DFT code, HSE06 single point with band energies (16 atoms, 36 k-points, bands at 2 k-points): 2.8 min on 32 vCPUs (AMD EPYC).", "Our DFT code, r²SCAN DFPT Γ-point phonons, permittivity and Born charges with their ground state (16 atoms, 48 k-points, 180-point k-mesh for the density and further k-points of its own for the field's response): 13 min on 16 vCPUs (Intel Xeon).", "pydefect, finite-size charge corrections, 27 runs: 2 to 3 s each on 4 vCPUs (AMD EPYC), summing to 68 s.", "Its runs, timed or not, include those on the perfect crystal, and the semilocal search for the defect's structures."]}}